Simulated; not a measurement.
{"formula": "Sc6Ga2CN", "space_group": "Fm-3m", "property": "relaxed structure and formation energy", "method": {"name": "r²SCAN", "program": "dft", "known_error": "On alloys and other crystals with few anions or none in our tests, it missed measured formation enthalpies by 0.05 eV per atom and volumes by 1.5% on average. Its competing phases and elements may have used one too. Put on one zero, their energies agreed within 0.13 meV per atom in nine of ten, but about one magnetic run in fifty ended in another state."}, "notes": ["A learned potential took the relaxation's first steps, and DFT finished it. No distortion of lower symmetry was looked for, except any that an order of spins or orbitals brings, so the crystal may be unstable against one.", "The hull is built from a list of measured and predicted phases of these elements, in the same method. Most of those were relaxed by a learned potential and then loosely by DFT, which in a few left the potential's cell as it was.", "In our tests the cohesive energies of 22 transition metals missed by 0.4 eV per atom on average, and a compound carries its elements' errors in proportion.", "The states at the Fermi level are averaged over about 0.1 eV.", "Our list of phases has no other structure of this formula, so none was compared."], "structure": {"cell": {"a": 8.832}, "sites": [["Sc", "24e", 0.2507, 0, 0], ["Ga", "8c", 0.25, 0.25, 0.25], ["C", "4a", 0, 0, 0], ["N", "4b", 0.5, 0.5, 0.5]], "relaxed_in": "r²SCAN", "before_relaxation": {"source": "a calculated one from the Alexandria database", "space_group": "Fm-3m", "cell": {"a": 8.871}, "sites": [["Sc", "24e", 0.2506, 0, 0], ["Ga", "8c", 0.25, 0.25, 0.25], ["C", "4a", 0, 0, 0], ["N", "4b", 0.5, 0.5, 0.5]]}}, "values": {"formation_energy_eV_per_atom": -1.047, "energy_above_hull_meV_per_atom": 0, "cohesive_energy_eV_per_atom": 5.27, "band_gap_eV": 0.0, "states_at_fermi_level_per_eV_per_atom": 0.35, "unenhanced_sommerfeld_coefficient_mJ_per_K2_per_mol_of_atoms": 0.83, "density_g_per_cm3": 4.2, "volume_Å3_per_atom": 17.23, "magnetic_order": "none", "dimensions_of_bonding": 3, "is_polar": false, "nearest_neighbours_Å": {"Sc–N": 2.2, "Sc–C": 2.21, "Sc–Ga": 3.12}, "neighbours": {"Sc": "1 N at 2.20 Å, 1 C at 2.21 Å (N–Sc–C 180°), 8 Sc (4 at 3.11 and 4 at 3.13 Å) and 4 Ga at 3.12 Å", "Ga": "12 Sc at 3.12 Å [cuboctahedron]", "C": "6 Sc at 2.21 Å [CSc₆ octahedron]", "N": "6 Sc at 2.20 Å [NSc₆ octahedron]"}, "lowest_mixture_of_other_formulas": [{"formula": "Sc3GaC", "space_group": "Pm-3m", "share_of_atoms": 0.5, "formation_energy_eV_per_atom": -0.786, "structure_is_from": "the Materials Project"}, {"formula": "Sc3GaN", "space_group": "Pm-3m", "share_of_atoms": 0.5, "formation_energy_eV_per_atom": -1.288, "structure_is_by_analogy": true}], "energy_above_that_mixture_meV_per_atom": -10}, "notes_on_the_results": {"notes": ["The formation energy is relative to hcp Sc (ferromagnetic in r²SCAN, unlike the real metal; the moments lower that metal by about 40 meV per Sc atom), α-Ga, graphite and N₂ molecules.", "The relaxed crystal is itself among the listed phases, one from Alexandria.", "No lower state came from starting with parallel spins."]}, "run_times": {"relaxation_and_ground_state": ["The learned potential PET-MAD, first guess at the structure, which DFT may not use (10 atoms): 10 s on 4 vCPUs (AMD EPYC).", "r²SCAN single point, 5 runs (10 atoms): from 7 s (6×6×6 k-mesh, light settings) to 11 s (8×8×8 k-mesh) on 4 vCPUs (AMD EPYC), summing to 48 s.", "r²SCAN relaxation (10 atoms, 6×6×6 k-mesh, 4 steps): 12 s on 4 vCPUs (AMD EPYC).", "r²SCAN single point with band energies (10 atoms, 7×7×7 k-mesh, bands at 68 k-points): 13 s on 4 vCPUs (AMD EPYC).", "Together these used 5.5 vCPU-minutes."]}}